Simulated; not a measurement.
{"formula": "Er2B2O5Cl2", "space_group": "Pbam", "property": "lattice thermal conductivity", "of": {"temperature_K": 600}, "method": {"name": "the phonons' Boltzmann equation with three-phonon, four-phonon and isotope scattering, and wave-like tunnelling between branches, on forces from r²SCAN", "program": "Our DFT code, phono3py 4.13 and FourPhonon 1.3, with our own scripts for the force constants", "known_error": "In our tests near 300 K, some in PBEsol, crystals that were too anharmonic for this method or had imaginary modes came out at 0.3 to 4 times the measured value."}, "notes": ["An element's sites are numbered in the order in which the structure lists them.", "Wavevectors q are in the reciprocal axes of the conventional cell.", "Our tests of these vibrations against measurement had no crystal with a partly filled 4f shell in the core.", "The remaining notes are on the crystal's structure and ground state.", "Er is calculated as trivalent, with its 4f electrons held in the core, so their moment and levels are left out. Its PAW file is pslibrary's, regenerated with an added f projector that was set by agreement with VASP.", "The gap in r²SCAN is usually too narrow, but the 4f levels that are left out, above all Pr's and Tb's, can really lie inside a wide gap, and make the real one narrower still."], "caution": "Some of these results are doubtful; see the notes after them.", "values": {"conductivity_W_per_m_K": null}, "structure": {"cell": {"a": 9.99, "b": 14.765, "c": 5.257}, "sites": [["Er", "4g", 0.0299, 0.1211, 0], ["Er", "4g", 0.07, 0.6087, 0], ["B", "4g", 0.1972, 0.2669, 0], ["B", "4g", 0.2446, 0.9342, 0], ["O", "4g", 0.0617, 0.2757, 0], ["O", "4g", 0.128, 0.4634, 0], ["O", "4g", 0.1335, 0.9876, 0], ["O", "4g", 0.2125, 0.84, 0], ["O", "4g", 0.2425, 0.1803, 0], ["Cl", "4h", 0.0097, 0.1309, 0.5], ["Cl", "4h", 0.0859, 0.6108, 0.5]], "relaxed_in": "r²SCAN", "starting_structure": "a measured one from the Crystallography Open Database"}, "ground_state": {"method": "r²SCAN", "program": "our DFT code", "energy_above_hull_meV_per_atom": 6, "magnetic_order_without_4f_moments": "none"}, "notes_on_the_results": {"notes": ["The conductivity isn't settled, since the calculation gives its phonons a mean width of 15.7% of their frequencies, counting none as over 100%, which is too wide for the method, whose limit is 8%. That width may be the method's error, since the crystal has stiff bonds, with phonons up to 1483 cm⁻¹, and where such bonds swing, as in a molecular ion, this method can overstate four-phonon scattering. Without four-phonon scattering, whose calculated rates are unsure once they are so high, the mean width would be 6.5%. The fitted force constants give no imaginary phonon.", "The solution itself came to 0.72 W/(m K), as a mean over directions. That and the figures below may be far off, and count as no values. In our tests, crystals that were too anharmonic mostly came out at 0.4 to 0.9 times their measured conductivities, but CuI at 4 times. The force constants were fitted to the forces in 36 randomly displaced supercells, with Born charges found by perturbation theory in our DFT code with r²SCAN.", "By direction, the solution came to 0.70 W/(m K) along a, 0.81 along b and 0.66 along c. These values by direction aren't settled, since the mesh of phonons is too coarse for them.", "The heat capacity is 2.04 MJ/(m³ K). In displacements as large as classical thermal motion's, the cubic forces are 19% of the harmonic ones. The strongest bonds set that figure, which says little of a loosely held atom. Over all the modes, most of which carry little heat, the phonons' widths are on average 15.7% of their frequencies, and would be 6.5% without four-phonon scattering. Four-phonon collisions make 35% of the scattering of those that carry the heat.", "Half of the heat is carried by phonons below 58 cm⁻¹, and nine tenths below 283, in a spectrum that reaches 1483 and whose widest gap runs from 885 to 1029. Half is carried by free paths of over 1.9 nm, in modes that hold 1.6% of the heat capacity. Half is carried by phonons that are faster than 2.8 km/s, and half by those that live longer than 0.73 ps. These medians follow whichever modes still carry the heat, so more scattering can raise them.", "By frequency, in steps of 100 cm⁻¹ from zero, the shares of the heat are 65, 22, 4, 1, 2 and 2%, with 4% above 600. By branch, counted from the lowest at each wavevector, the first 6 carry 19, 2, 2, 2, 8 and 4%, and the other 126 together 63%.", "These are the 8 modes with the largest shares of the heat on this mesh of 105 wavevectors, each with its number of equivalent wavevectors, its frequency, speed and lifetime, and their joint share: branch 1 at q = (1/5, 0, 1/7), ×4, 26 cm⁻¹, 3.0 km/s, 6.4 ps, 5.8%; branch 1 at q = (1/5, 1/3, 1/7), ×8, 35 cm⁻¹, 2.7 km/s, 4.0 ps, 5.0%; branch 1 at q = (0, 1/3, 1/7), ×4, 28 cm⁻¹, 3.2 km/s, 4.5 ps, 4.8%; branch 19 at q = (1/5, 1/3, 3/7), ×8, 80 cm⁻¹, 5.1 km/s, 0.85 ps, 2.9%; branch 5 at q = (0, 1/3, 0), ×2, 27 cm⁻¹, 3.4 km/s, 4.1 ps, 2.7%; branch 7 at q = (1/5, 1/3, 0), ×4, 34 cm⁻¹, 2.9 km/s, 3.1 ps, 2.4%; branch 5 at q = (1/5, 0, 0), ×2, 24 cm⁻¹, 3.2 km/s, 4.2 ps, 1.9%; branch 8 at q = (2/5, 1/3, 1/7), ×8, 56 cm⁻¹, 3.4 km/s, 1.1 ps, 1.7%. The modes nearest Γ also stand for the longer waves that the mesh misses, so their shares, and those of the lowest frequencies, depend on the mesh. The four-phonon rates are sampled at random, so the lifetime and share of a mode that is scattered mostly that way can be far off.", "It would be 43% higher without four-phonon scattering, 2% higher with one isotope of each element, and the same by relaxation times. Tunnelling between modes gives 53% of it, or 0.38 W/(m K), which is left out of the shares of the heat above. Our own correction for the longest sound waves, which phono3py's mesh samples poorly, gives 5% of the conductivity. In grains of 100 nm, whose walls scatter every phonon, it is 0.71 W/(m K), or 99% as much. That includes 0.38 W/(m K) of tunnelling, which was calculated again with the walls' scattering added to the modes' widths. Of the heat in those grains, tunnelling aside, half is carried below 59 cm⁻¹ and nine tenths below 296, and the lowest three branches carry 21%. Tunnelling isn't calculated again for the mean values without four-phonon scattering and with one isotope of each element, but is held at 0.38 W/(m K).", "By the fitted force constants, the lowest optical mode at Γ is 13 cm⁻¹, moving the atoms mostly along c, with 79% of its kinetic energy on Er (79% on Er2) and 13% on Cl (13% on Cl2); and the lowest mode of the waves that double the cell, at q = (0, 1/2, 0), is 10 cm⁻¹, moving the atoms mostly along c, with 75% of its kinetic energy on Er (63% on Er2 and 12% on Er1), 13% on Cl (11% on Cl2) and 10% on O. Under 40 cm⁻¹ the fit can be off by tens of cm⁻¹, and can hide a weak instability. A mode can be low because its atoms are heavy, so these shares needn't show which atom is held most loosely.", "At 600 K its phonons are strongly damped. Heat then also shifts their frequencies, which is left out, and can change the value by a third or more. The widths and the four-phonon share may be too high, and the conductivity too low, since the crystal has stiff bonds, with phonons up to 1483 cm⁻¹, and where such bonds swing, as in a molecular ion, this method can overstate four-phonon scattering. The 4f levels of Er, which scatter phonons and hold heat in a real crystal, are left out.", "A separate calculation of its harmonic spectrum, by frozen waves, found no imaginary mode at its own wavevectors."]}, "run_times": {"this_property": ["Drawing of randomly displaced supercells: 3 s on 4 vCPUs (AMD EPYC).", "Our DFT code, r²SCAN single point, 40 runs: from 14 s (220 atoms, 1 k-point) to 68 s (220 atoms, 2 k-points) on 16 vCPUs, summing to 19 min.", "Our DFT code, r²SCAN DFPT permittivity and Born charges with their ground state (44 atoms, 16 k-points): 4.2 min on 16 vCPUs (AMD EPYC).", "phono3py and FourPhonon, phonon Boltzmann transport with three-phonon scattering and randomly sampled four-phonon processes, after a fit of force constants to given forces (44 atoms, 105 three-phonon q-points): 8.1 min on 16 vCPUs (AMD EPYC).", "Together these used 8.4 vCPU-hours."]}}